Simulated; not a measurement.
{"formula": "KTl2IrCl8", "space_group": "P2/m", "property": "band gap", "method": {"name": "HSE06, without phonons or spin–orbit coupling, but for the values that name the coupling", "program": "dft", "known_error": "In our tests HSE06 closed several narrow gaps, of up to 0.3 eV, and an optical one of 0.75 eV. A zero can also be false where the real crystal has a lower symmetry."}, "notes": ["The calculation keeps the crystal's symmetry, so it could miss a gap that needs orbitals or charges to order, or atoms to pair."], "caution": "The crystal's structure or ground state is in some doubt; see the notes after the results.", "values": {"band_gap_eV": 0.0, "band_gap_with_spin_orbit_eV": 0.0}, "structure": {"cell": {"a": 5.709, "b": 8.805, "c": 7.008, "beta": 113.35}, "sites": [["K", "1a", 0, 0, 0], ["Tl", "2k", 0, 0.2503, 0.5], ["Ir", "1b", 0, 0.5, 0], ["Cl", "2m", 0.3042, 0, 0.7053], ["Cl", "2n", 0.2379, 0.5, 0.8007], ["Cl", "4o", 0.2583, 0.3109, 0.217]], "relaxed_in": "r²SCAN+rVV10", "starting_structure": "a calculated one from the Alexandria database"}, "ground_state": {"method": "r²SCAN+rVV10", "program": "dft", "energy_above_hull_meV_per_atom": 97, "band_gap_eV": 0.0, "band_gap_with_spin_orbit_eV": 0.0, "magnetic_order": "none"}, "notes_on_the_results": {"notes": ["When HSE06 is made self-consistent with spin–orbit coupling, there is still no gap.", "The remaining notes are on the crystal's structure and ground state.", "The crystal's strongest bonds, judged by their lengths, formed layers before its relaxation, and now form a three-dimensional network.", "In our runs, under 1% of the halogen-rich crystals that began from a measured structure were metals without moments. So the real crystal may distort, split its valences or take moments, and have a gap, though HSE06 seldom opened one in such a metal's own structure."]}, "run_times": {"this_property": ["HSE06 single point with band energies (12 atoms, 48 k-points, bands at 13 k-points): 31 s on 16 vCPUs (Intel Xeon).", "HSE06 single point (12 atoms, 48 k-points): 23 s on 16 vCPUs (Intel Xeon).", "r²SCAN+SOC single point with band energies (12 atoms, 90 k-points, with a search for the band edges over many further k-points): 21 s on 16 vCPUs (Intel Xeon).", "HSE06+SOC single point with band energies (12 atoms, 48 k-points, bands at 3 k-points): 82 s on 32 vCPUs (AMD EPYC).", "r²SCAN single point (12 atoms, 32 k-points): 6 s on 4 vCPUs (AMD EPYC).", "r²SCAN single point (12 atoms, 280 k-points): 7 s on 16 vCPUs (AMD EPYC).", "r²SCAN single point with band energies (12 atoms, 144 k-points, bands at 240 k-points): 14 s on 16 vCPUs (Intel Xeon).", "Together these used 70 vCPU-minutes."]}}